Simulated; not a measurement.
{"formula": "Rb2Sb2OF10", "space_group": "P2_1/c", "property": "spin–orbit splittings at the band edges", "method": {"name": "r²SCAN with spin–orbit coupling", "program": "dft", "known_error": "In our tests on 11 semiconductors with no atom heavier than tellurium, r²SCAN's split-off energies were typically 5% under the measured ones (in Carrier and Wei, arXiv:cond-mat/0403409), while its gaps are usually too narrow, and its spin splittings have had only one test against measurement (Sakano et al., arXiv:1205.3005)."}, "notes": ["The bands, and so the gap, were made self-consistent with spin–orbit coupling, with no atom moved.", "The crystal has an inversion, which with time reversal keeps every level twofold, so no band's spins are split.", "The remaining notes are on the crystal's structure and ground state.", "The gap of a halide in r²SCAN is typically 25 to 35% too narrow, by our tests."], "values": {"r²SCAN_gap_without_the_coupling_eV": 5.0, "r²SCAN_gap_with_the_coupling_eV": 5.01, "valence_top_at": "Γ", "conduction_bottom_at": "Γ", "valence_spin_splitting_meV": 0, "valence_spin_splitting_coefficient_α_eV_Å": 0, "conduction_spin_splitting_meV": 0, "conduction_spin_splitting_coefficient_α_eV_Å": 0}, "structure": {"cell": {"a": 7.993, "b": 15.183, "c": 10.815, "beta": 129.81}, "sites": [["Rb", "4e", 0.0393, 0.0438, 0.3334], ["Rb", "4e", 0.286, 0.1822, 0.0398], ["Sb", "4e", 0.1619, 0.7411, 0.9426], ["Sb", "4e", 0.4297, 0.5733, 0.6889], ["O", "4e", 0.1985, 0.6578, 0.5656], ["F", "4e", 0.0144, 0.682, 0.0043], ["F", "4e", 0.1111, 0.2107, 0.2391], ["F", "4e", 0.0987, 0.6416, 0.8115], ["F", "4e", 0.2611, 0.5017, 0.717], ["F", "4e", 0.287, 0.7022, 0.3612], ["F", "4e", 0.3155, 0.5044, 0.5014], ["F", "4e", 0.3413, 0.512, 0.1867], ["F", "4e", 0.381, 0.1333, 0.8319], ["F", "4e", 0.44, 0.1323, 0.6124], ["F", "4e", 0.4296, 0.6888, 0.1145]], "relaxed_in": "r²SCAN", "starting_structure": "a calculated one from the Materials Project"}, "ground_state": {"method": "r²SCAN", "program": "dft", "energy_above_hull_meV_per_atom": 0, "magnetic_order": "none"}, "notes_on_the_results": {"notes": ["Without the coupling, neither edge is a threefold level that lies clear of the other bands, so no split-off energy is given."]}, "run_times": {"this_property": ["r²SCAN+SOC single point with band energies (60 atoms, 12 k-points, with a search for the band edges over many further k-points): 2.1 min on 16 vCPUs (Intel Xeon)."]}}